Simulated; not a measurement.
{"formula": "Sr2Pd3AlSi4", "space_group": "P-4m2", "property": "optical response and colour of a metal", "method": {"name": "r²SCAN", "program": "dft", "known_error": "In our tests on 21 metals, its reflectance near 633 nm missed the measured one by 4 percentage points in the median, but by 19 to 28 in copper, TiN and AuAl₂, and in an earlier test by 38 in VN."}, "notes": ["The spectrum is that of independent particles, without local fields or spin–orbit coupling. The free electrons' damping isn't calculated, but taken as 0.1 eV. The transitions between bands are smeared by 0.1 eV, and their lifetimes, which would smooth peaks and dips, are left out.", "A reflectance is a flat surface's at normal incidence, and the colour is that of its mirror reflection in daylight. They and ε are means over polarisations. The film is free-standing and has that mean ε, and the sunlight is AM1.5G. The sphere is far smaller than the wavelength, and a value for a range is a mean over photon energy. The dip is the lowest clear local minimum from 390 to 750 nm, and its place is only rough.", "The lowest plasmon is taken as the first energy at which ε₁ rises through zero with an ε₂ under 2, or under 5 if that zero is sharp. The strongest peak of energy loss can lie far higher. Over 8 eV ε₁ often grazes zero, so the plasmon can be many eV wide, and another zero could have counted. Its energy hasn't been tested against measurement."], "structure": {"cell": {"a": 4.217, "c": 10.494}, "sites": [["Sr", "2g", 0, 0.5, 0.2549], ["Pd", "1a", 0, 0, 0], ["Pd", "2g", 0, 0.5, 0.6204], ["Al", "1b", 0.5, 0.5, 0], ["Si", "1c", 0.5, 0.5, 0.5], ["Si", "1d", 0, 0, 0.5], ["Si", "2g", 0, 0.5, 0.8612]], "relaxed_in": "r²SCAN", "starting_structure": "a calculated one from the Alexandria database"}, "values": {"unscreened_plasma_energy_of_free_electrons_eV": 4.86, "least_unscreened_plasma_energy_over_polarisations_eV": 3.22, "polarisation_of_plasmon_and_onset": "across c", "lowest_plasmon_eV": 14.85, "interband_onset_eV": null, "reflectance_percent": {"450 nm": 35, "550 nm": 50, "633 nm": 58, "650 nm": 60}, "permittivity_at_633_nm": {"ε1": -6.1, "ε2": 10}, "dip_in_reflectance": {"wavelength_nm": 460, "reflectance_percent": 34}, "interband_ε2": {"0.5 eV": 63, "0.75 eV": 42, "1 eV": 30, "1.25 eV": 25, "1.5 eV": 16, "2 eV": 9.6, "3 eV": 9.2, "5 eV": 6.9}, "plasmonic_quality_−ε1/ε2_at_633_nm": 0.6, "colour_CIELAB": {"L*": 76, "a*": 3, "b*": 17, "C*": 17}, "sunlight_absorbed_by_an_opaque_piece_percent": 39, "daylight_through_a_10_nm_film_percent": 44, "width_of_hyperbolic_range_eV": 0.0, "absorption_of_a_small_sphere_in_water_um2_per_um3": {"400 to 700 nm": 26, "700 to 1350 nm": 5.8}, "mean_interband_ε2_from_800_to_2500_nm": 34}, "ground_state": {"method": "r²SCAN", "program": "dft", "energy_above_hull_meV_per_atom": 51, "magnetic_order": "none"}, "notes_on_the_results": {"notes": ["The free electrons' plasma energy is 4.86 eV (5.5 across c and 3.2 along c). The plasmon is given for light polarised across c, where the crystal conducts best. That polarisation's ε₁ first rises through zero at 2.49 eV, but with an ε₂ of 7.2 that is too damped to count as a plasmon. The lowest zero that is sharp, or has little loss, is the plasmon at 14.85 eV.", "Up to 8 eV, the mean ε₂ of the transitions between bands has a local peak of 9.2 at 3.0 eV. For light polarised across c, the ε₂ of the transitions between bands is already over 1 at 0.3 eV, the lowest energy that is looked at, so no onset is given. A clear window, in which it stays under 1 just above the plasmon, is looked for only where the plasmon lies under 5 eV.", "Between 0.5 and 5 eV, a small sphere of it in water absorbs with its most prominent peak at 2.44 eV, where its cross-section for each volume is 35 μm² per μm³ and ε is −2.7 + 6.2i for the polarisation that absorbs most. By 5 eV that cross-section has risen further, to 65. The sphere's plasmon needs ε₁ near −3.5 and a small ε₂.", "From 2.93 eV to 3.46 eV, ε₁ is negative for one polarisation and positive for another, and that is the widest of several such stretches. But to count as hyperbolic it has to be larger in size than ε₂ in both, and no such range is 0.05 eV wide. Within that stretch it comes nearest at 3.12 eV, where ε is −1.4 + 9.2i across c and 4.2 + 7.3i along c."]}, "run_times": {"this_property": ["r²SCAN single point with independent-particle optics (10 atoms, 300 k-points, 75-point k-mesh for the optics, 129 bands, k·p interpolation between the k-points): 82 s on 4 vCPUs (AMD EPYC)."]}}